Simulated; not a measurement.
{"formula": "Ge", "space_group": "Fd-3m", "property": "the optical frequencies, with the atoms that move in each", "method": {"name": "lattice dynamics at Γ, starting from the crystal as relaxed in BLYP", "program": "our DFT code", "run_in": "BLYP", "as_run": ["Our DFT code calculated the vibrations at Γ by perturbation theory in BLYP, for the relaxed crystal."], "in_general": "The harmonic frequencies at the zone centre of the primitive cell are calculated in the ground state's own method and magnetic order, for a metal or an insulator. They leave out the longitudinal shift, anharmonicity and the rest of the zone, so they can't show that a crystal is stable. Against 15 or more crystals' measurements, r²SCAN's and HSE06's highest frequency was typically 2 or 3% off, more if soft. Our DFT code gives the force constants, or VASP the forces on displaced atoms, from which our own scripts take them. The scripts impose the crystal's symmetry and the acoustic sum rule, and find the modes."}, "notes": ["Our DFT code calculated the vibrations at Γ by perturbation theory in BLYP, for the relaxed crystal."], "structure": {"origin_choice": 2, "cell": {"a": 5.884}, "sites": [["Ge", "8a", 0.125, 0.125, 0.125]], "relaxed_in": "BLYP", "starting_structure": "a measured one from the Crystallography Open Database"}, "values": {"lowest_optical_vibration_at_Γ_in_cm⁻¹": 248, "highest_vibration_at_Γ_without_the_longitudinal_shift_in_cm⁻¹": 248}, "notes_on_the_results": {"notes": ["Optical vibrations at Γ in cm⁻¹: 248 (×3).", "The root mean square of all the frequencies at Γ, with the three acoustic ones as zero, is 176 cm⁻¹."]}, "run_times": {"this_calculation": ["Our DFT code, BLYP DFPT Γ-point phonons with their ground state (2 atoms, 16×16×16 k-mesh): 20 s on 4 vCPUs (Intel Xeon)."]}}